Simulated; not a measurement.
{"formula": "Ti3GeO8", "space_group": "C222", "property": "point defect", "of": {"defect": "Nb on Ti's site", "site": ["Ti", "4k", 0.25, 0.25, 0.7498]}, "method": {"name": "r²SCAN supercell at one k-point, searched from several starting structures in PBEsol, relaxed in VASP, given its energies by single points in our DFT code, corrected for its size, and set against HSE06's band edges", "program": "VASP 6.6.1 for the supercells' structures, with our DFT code for their energies, our DFT code for the band edges and the permittivity, and pydefect 0.10.1 for the correction", "known_error": "Twenty donors' levels were 0.15 eV from measured ones on average, but the seven deeper than 0.1 eV were 0.4 off and the worst 1.4; formation energies were 0.5 eV off for Schottky and Frenkel pairs, nearly all in halides, and a like calculation of neutral oxygen vacancies was 0.8 eV off. All those tests but the oxygen vacancies' had VASP's energies for the supercells, and not our DFT code's. The cells weren't relaxed again in our DFT code, which would usually change the energies only slightly."}, "notes": ["Charges from +1 to −1 were calculated, in a supercell of 72 atoms whose images lie 9.6 Å apart. There, at one mean-value k-point, away from Γ, VASP relaxed eleven defect structures with PBEsol, and then, with r²SCAN, the best at each charge that the defect held. A relaxation stops, often at its first step in the second functional, once it is predicted to gain under 4 meV more in the first or 8 meV in the second, and that gain is counted. One that runs out of steps may have up to 50 meV left. The size correction (after Kumagai and Oba) uses a static permittivity of 21 to 34 by axis. Of two sites it is on the one that is lowest at a charge of +1, by 0.03 eV in PBEsol. Its other charges were started only there, and on another site its levels may differ.", "Only the nearest neighbours are listed, so longer bonds may be left out. In such a compound of Ti, HSE06's gap may be too wide as well as too narrow, and the levels' depths err with it. The edges' error also passes into the formation energies of charged states, and of those with a shallow or localised carrier.", "The remaining notes are on the crystal's structure and ground state.", "The gap in r²SCAN is typically 20 to 30% too narrow, by our tests."], "caution": "Some of these results are doubtful; see the notes after them.", "structure": {"cell": {"a": 5.296, "b": 9.565, "c": 5.297}, "sites": [["Ti", "2a", 0, 0, 0], ["Ti", "4k", 0.25, 0.25, 0.7498], ["Ge", "2c", 0.5, 0, 0.5], ["O", "4g", 0, 0.2047, 0], ["O", "4h", 0, 0.301, 0.5], ["O", "8l", 0.2472, 0.4593, 0.7456]], "relaxed_in": "r²SCAN", "starting_structure": "a calculated one from the Alexandria database"}, "values": {"host_band_gap_eV": 3.96, "stable_charges": [1, 0], "further_charges_may_be_stable": true, "transition_levels": [{"charges": "+1/0", "above_valence_band_eV": null, "below_conduction_band_eV": null}], "formation_energy_with_fermi_level_at_valence_band_top_eV": {"+1": -3.14, "0": null}, "formation_energy_with_fermi_level_in_mid_gap_eV": -1.16, "growth_for_these_energies": {"favours_the_defect": "most", "chemical_potentials_from_elements_at_0_K_eV": {"Nb": -3.29, "Ti": -4.53}, "in_equilibrium_with": ["the phases into which the crystal would decompose, in its place", "elemental Ge", "solid GeO₂ from the Materials Project", "solid TiO₂ from the Materials Project", "solid Nb₂O₅ from the Materials Project"]}, "unpaired_electrons": {"+1": 0, "0": 1}}, "ground_state": {"method": "r²SCAN", "program": "our DFT code", "energy_above_hull_meV_per_atom": 30, "magnetic_order": "none"}, "notes_on_the_results": {"notes": ["Aligned by the mean electrostatic potential, HSE06's valence-band top lies 0.69 eV below r²SCAN's, and its conduction-band bottom 0.50 eV above r²SCAN's, whose gap is 2.77 eV with the supercell's settings. Unless it is said below, a deep level stays put while those edges move, so its depth changes by that edge's shift.", "The formation energies and levels are from single points in our DFT code with r²SCAN, at the same k-point, on the structures that VASP relaxed: the perfect cell's and the defect's at charges of +1, 0 and −1, and also as the trapped electron distorts it. The elements' energies are our DFT code's too, as the chemical potentials are. The structures, the spins and the orbitals that decide which states count are VASP's. So are r²SCAN's own gap and band edges above.", "It isn't known whether the defect can turn negative.", "At a charge of +1, it has 6 O at 1.95 to 2.05 Å, where Ti had 6 O at 1.92 to 2.00 Å. At a charge of 0 the defect has the localised electron. 40% of its orbital is on one Ti, with 31% in all on two more Ti nearby. The first Ti's 6 bonds to O, of 1.91 to 1.99 Å, lengthen by between 0.01 and 0.05 Å.", "These energies put the crystal 30 meV per atom above its competing phases of other formulas, which is within the functional's error, so it is taken as level with them, which narrows the chemical potentials' range or fixes them.", "Where Nb has a partly filled d or f shell, its levels are less sure, since r²SCAN misplaces such a shell. At a charge of −1 the extra electrons spread widely from each of the search's usual starting structures that settled in PBEsol, whose conduction band lies too low. So four distorted starting structures were relaxed again at a k-point where that band lies 0.20 eV higher. None gave a settled structure with those electrons localised in the gap. A DX centre isn't ruled out.", "These further numbers aren't settled. The distortion that traps the electron costs 0.66 eV, so that its light would peak at 3.29 eV.", "At a charge of 0 the electron is loosely trapped. In our tests such ones came out up to 1.1 eV deeper than in HSE06, so that charge's energy and levels aren't settled.", "These numbers aren't settled, and are only for information. With the Fermi level at the valence-band top, the formation energy came out at 0.81 eV at a charge of 0. A localised carrier's energy is from an orbital of the distorted cell without it, and moves with its band edge from r²SCAN to HSE06. Counted from the valence-band top, the runs put the level (+1/0) at 3.94 eV.", "O₂ is taken as no richer than at 1000 K and 1 bar, and all else is at 0 K. With the Fermi level less than 3.14 eV above the valence-band top its energy is below zero, so it would form until it had pushed the Fermi level back."]}, "run_times": {"this_property": ["Our DFT code, r²SCAN single point, 6 runs: from 13 s (12 atoms, 72 k-points) to 76 s (72 atoms, 1 k-point, spin-polarised) on 4 vCPUs (Intel Xeon), summing to 3.6 min.", "Our DFT code, HSE06 single point with band energies (12 atoms, 90 k-points, bands at 4 k-points): 68 s on 16 vCPUs (AMD EPYC).", "Our DFT code, r²SCAN single point with band energies, 2 runs (12 atoms, 162 k-points): 10 s (bands at 4 k-points) and 33 s (bands at 16 k-points) on 4 vCPUs.", "Our DFT code, r²SCAN DFPT Γ-point phonons, permittivity and Born charges with their ground state (12 atoms, 5×5×5 k-mesh, further k-points of its own for the field's response): 3.0 min on 4 vCPUs (Intel Xeon Platinum 8488C).", "pydefect, finite-size charge corrections, 19 runs: 2 to 4 s each on 4 vCPUs, summing to 46 s.", "Its runs, timed or not, include those on the perfect crystal, and any on an element, but not those behind its hull of competing phases."]}}